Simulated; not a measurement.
{"formula": "Pb2MgTeO6", "space_group": "R-3", "property": "Bader charges", "method": {"name": "r²SCAN, with Bader's analysis of the density", "program": "our DFT code", "known_error": "In our tests on over 100 crystals, our DFT code's and VASP's mean charges of an element differed by 0.01 e in the median, and by about 0.3 e at most, in perchlorates, where our DFT code's match a calculation with all the electrons."}, "notes": ["A Bader charge is not an oxidation state: in a salt it's usually smaller, and in an alloy it also counts how the atoms share the space.", "Our own script averages the atoms' charges, and gives any maximum of the density on a bond between two like atoms of a non-metal or metalloid to those atoms.", "The values leave out spin–orbit coupling.", "The remaining notes are on the crystal's structure and ground state.", "The gap in r²SCAN is typically 20 to 30% too narrow, by our tests."], "structure": {"cell": {"a": 5.668, "c": 13.778}, "sites": [["Pb", "6c", 0, 0, 0.2516], ["Mg", "3a", 0, 0, 0], ["Te", "3b", 0, 0, 0.5], ["O", "18f", 0.0158, 0.4714, 0.2475]], "relaxed_in": "r²SCAN", "starting_structure": "a calculated one from the Alexandria database"}, "values": {"mean_charges_e": {"Pb": 1.44, "Mg": 1.78, "Te": 3.45, "O": -1.35}, "mean_basin_volumes_Å3": {"Pb": 19.2, "Mg": 4.7, "Te": 8.1, "O": 12.8}}, "ground_state": {"method": "r²SCAN", "program": "our DFT code", "energy_above_hull_meV_per_atom": 2, "magnetic_order": "none"}, "run_times": {"this_property": ["Our DFT code, r²SCAN single point with Bader charges (10 atoms, 7×7×7 k-mesh): 20 s on 4 vCPUs (Intel Xeon)."]}}